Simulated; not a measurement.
{"film": "amorphous Ga–Zn oxide (Ga:Zn = 2:1)", "defect": "an added H₂ molecule", "series": "H₂ molecules in amorphous Ga–Zn oxide (Ga:Zn = 2:1), from site to site", "method": "Plane-wave PAW DFT in our DFT code, at the one k-point (¼, ¼, ¼) and at the film's own fixed lattice. r²SCAN found the structures, with the middle of a smooth cutoff at 330 eV in the searches and then at 540 eV. HSE06, DD-PBE0 and HISS are single points at those structures, at 510 eV. DD-PBE0 has 1/ε∞ = 0.313 of exact exchange, by the film's calculated ε∞, and HISS is a double range-separated hybrid. An even number of electrons was relaxed without spin, and then tested for a lower magnetic state in r²SCAN, but in the hybrids only at saddles with a narrow gap. \"HSE06, relaxed\" is no single point, but has each structure converged again in HSE06. At each charge DFT relaxed starting structures about the site, and for a full shell that stayed there a learned potential proposed more. The lowest form at the site was taken, which needn't be the lowest in the cell. Where hops were searched, it then settled, step by step, into any lower minimum that it reaches with its electrons kept, either over less than 0.2 eV or, if that minimum is no hop away, by a way no higher than its lowest hop. Values are for the settled form unless they say otherwise. Only intact H₂ was searched, and a split pair may lie lower. Its turning is treated as a harmonic vibration, which is crude in a wide void. A formation energy has the Fermi level at the conduction edge, counts O from ½O₂ and H from ½H₂ at rest, and has Kumagai and Oba's correction for a charge's images. A level (q/q′) is the Fermi level at which those charges tie. Levels are counted from the same method's conduction edge in the perfect cell, with its atoms at rest, so a negative one is in the gap and a positive one in the band. That edge is at Γ, from a 2×2×2 mesh. Electrons that spread over more than a quarter of the atoms are the band's, and give no value. Atoms' shares and charges, lengths and harmonic wavenumbers are r²SCAN's. A free energy adds the ideal gas and three modes for each atom that comes or goes, and no other change in the film's vibrations or edges. To see whether the glass itself had relaxed, each full shell's form was undone, with any missing O put back in the best of up to 25 holes. A form one hop away wasn't, and may include such a gain. It's the end of one of the lowest few hops, and others may end lower. In, Ga and Zn count as bonded to O within 2.65, 2.35 and 2.5 Å, and to H within 2.45, 2.2 and 2.25. A bond to O is broken or made if it passes that by 0.15 Å on both sides. Coordinates are in Å from the O, the vacant site, the H or the middle of two H.", "film's_making": "The film is modelled by 8 cubic, periodic and stoichiometric cells of 168 atoms, with no surface and no hydrogen of their own. A learned potential cooled each from a melt, at 10 K/ps from 1,900 to 700 K, at no pressure. r²SCAN relaxed the cells to zero pressure, though a cube keeps a shear stress of about 1 GPa, and aged them: it put a vacancy (neutral, and +2) or a proton at each O, or a hydride beside each metal atom, relaxed, undid that and relaxed again, and kept any form that was over 0.04 eV lower with no O–O or metal–metal bond. A wider search can still find lower ones. A sputtered or ALD film isn't made so, and its structure may differ.", "known_errors": "At 34 sites r²SCAN's search was repeated with twice the effort and another seed. Of their 60 forms, 49 kept their energy within 0.05 eV. Seven came out lower, by up to 0.4 eV (about 30% of r²SCAN's gap), and four higher, by up to 0.75. Forms in five compositions were relaxed again in cells eight times as large, in r²SCAN at the lower cutoff and with no new search. Some bare vacancies then gave their electrons to the band, and fell by 0.4 to 1.5 eV (30% of r²SCAN's gap or more), so the small cell can hold forms that a film wouldn't. They were all three neutral ones whose filled level lay within 0.3 eV of the conduction edge, three of 13 from there to 0.7, and seven of nine at +1 within 0.6, but none of 13 deeper forms. With electrons kept at the defect, 39 levels moved by 0.05 eV (root mean square; 4% of that gap), and 81 formation energies by 0.06, but 20 others, in which more than five atoms move over 0.5 Å, by 0.18 (15%). At the same structures, 16 r²SCAN levels differed in VASP by 0.04 eV, and 40 formation energies by 0.07 (root mean squares; 3 and 5% of the gap). From each method's conduction edge, 29 levels lay on average 0.57 eV higher in r²SCAN than in the RPA with G₀W₀'s edge, and 0.40 higher in HSE06 (19 and 14% of G₀W₀'s gap). DD-PBE0's and HISS's differed from the RPA's by 2 and 5% of it (root mean squares), though their gaps are 17% wider.", "lab_check": "We found no measured energy of H₂ in such a film, so that is unchecked. In crystalline ZnO, r²SCAN's harmonic H–H stretch was 1.4% under the one that measured lines imply.", "cell": {"atoms": "Ga48 Zn24 O96", "side_Å": 12.69, "film's_density_g/cm³": 5.08}, "site": "cell 3, site 163, an O that was chosen beside its cell's widest void", "cell's_gap_eV": {"r²SCAN": 1.63, "HSE06": 2.83, "DD-PBE0": 4.18, "HISS": 3.8, "HSE06, relaxed": 2.89}, "charges": [{"charge": "0", "starting_structures": "33, of which 6 went to another place or bonding", "hydrogen_is": "H₂", "hydrogen": [{"nearest_O_Å": 2.298, "its_metals": "Zn at 2.20 Å (3 O)", "other_H_Å": 0.753, "Bader_charge_e": -0.02}, {"nearest_O_Å": 2.048, "other_H_Å": 0.753, "Bader_charge_e": 0.02}], "from_the_chosen_site_Å": 2.59, "film's_change": {"furthest_move": "O by 0.13 Å"}, "atoms_within_3.5_Å_xyz": "H 0.02 -0.37 0.06; H -0.02 0.37 -0.06; Zn -1.80 -0.70 -1.13; O 0.79 2.21 -0.45; O 0.87 -2.45 -0.42; O -2.27 -1.22 0.67; O 0.18 -1.09 2.64; Zn 2.00 1.34 -1.62; O -0.64 -1.23 -2.57; Ga 2.53 -1.68 -0.30; O -1.29 1.29 2.62; Ga -1.43 -1.82 2.23; O 2.66 -1.14 1.48; O 2.99 -0.28 -1.39; Zn -2.98 0.52 1.64; O -2.68 2.12 0.64", "H's_wavenumbers_cm⁻¹": [4209, 702, 571, 478, 320, 303], "formation_energy_eV": {"r²SCAN": 0.15, "HSE06": 0.25, "DD-PBE0": 0.22, "HISS": 0.18, "HSE06, relaxed": 0.25}, "to_add_for_a_free_energy_eV": {"for its H, against 0.05 bar of H₂": {"100 °C": 0.61, "250 °C": 0.82, "400 °C": 1.03}}}], "note_on_the_runs": "A run of rough relaxations has up to four, with the time of all and the steps of the longest.", "run_times": ["rough r²SCAN relaxations of a search, in our DFT code, 11 runs (168 to 170 atoms): 66 to 1,050 s each on 4 vCPUs (AMD EPYC, Intel Xeon).", "relaxations with a learned potential, and not DFT (170 atoms): 7 s on one shared H100.", "r²SCAN relaxation and single point, in our DFT code, 2 runs (168 to 170 atoms): 162 to 594 s each on 8 vCPUs (AMD EPYC, Intel Xeon).", "single points in HSE06, DD-PBE0, HISS, with the search for lower states, in our DFT code, 2 runs (168 to 170 atoms): 39 to 60 s each on one H100.", "HSE06 relaxation and single point, in our DFT code, 2 runs (168 to 170 atoms): 20 to 26 s each on one H100.", "r²SCAN force constants by finite differences, in our DFT code (170 atoms): 305 s on 8 vCPUs (AMD EPYC).", "the molecule H₂ in each method, in our DFT code (2 atoms): 56 s on one H200.", "single points in r²SCAN, HSE06, DD-PBE0, HISS, with the search for lower states, in our DFT code (168 atoms): 125 s on one H100.", "single points in HSE06, with the search for lower states, in our DFT code (168 atoms): 35 s on one H100."]}